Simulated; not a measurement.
{"formula": "IrGe2", "space_group": "Cmce", "property": "electric field gradients and quadrupole couplings", "method": {"name": "r²SCAN", "program": "dft", "known_error": "These runs use's own PAW data, which differ from the ground state's."}, "notes": ["The gradients are for atoms at rest. Vzz is the tensor's principal value of largest size. A coupling is the size of eQVzz/h, for the isotope's tabulated quadrupole moment Q (Stone, IAEA, INDC(NDS)-0833, 2021). A site's number counts its element's sites in the structure's order.", "Spin–orbit coupling is left out, which can move the gradients at and beside Ir. In our tests it moved some heavy elements' by next to nothing, and Bi's in Bi₂Se₃ by over half."], "caution": "Some of these results are doubtful; see the notes after them.", "values": {"sites": {"Ir": {"Vzz_1e21_V_per_m2": -3.55, "asymmetry": 0.09, "Vzz_axis": "along a (towards a neighbouring Ir)", "isotope": "191Ir", "quadrupole_coupling_size_MHz": 70.1, "highest_NQR_line_MHz": 35.1}, "Ge1": {"Vzz_1e21_V_per_m2": -2.66, "asymmetry": 0.01, "isotope": "73Ge", "quadrupole_coupling_size_MHz": 12.6, "highest_NQR_line_MHz": 2.1}, "Ge2": {"Vzz_1e21_V_per_m2": 7.52, "asymmetry": 0.49, "isotope": "73Ge", "quadrupole_coupling_size_MHz": 35.6, "highest_NQR_line_MHz": 5.82}}}, "structure": {"cell": {"a": 11.533, "b": 5.84, "c": 5.851}, "sites": [["Ir", "8d", 0.1197, 0, 0], ["Ge", "8e", 0.25, 0.2489, 0.25], ["Ge", "8f", 0, 0.15, 0.6496]], "relaxed_in": "r²SCAN", "starting_structure": "a calculated one from the Alexandria database"}, "ground_state": {"method": "r²SCAN", "program": "dft", "energy_above_hull_meV_per_atom": 42, "magnetic_order": "none"}, "notes_on_the_results": {"notes": ["By Löwdin's projections in the DFT code, Ir's d orbitals hold 8.06 electrons, and dxy + dx²−y² − (dxz + dyz)/2 − dz² is +0.05, with z along the axis of Vzz. These counts move charge from anions to cations, so they compare only between sites with like neighbours, and to about 0.03 electron. A positive imbalance makes Vzz more positive, but uneven p orbitals, which aren't counted, often outweigh it.", "The gradient at Ir is less sure than the known error says.", "At Ge1 and Ge2, a coarser mesh of k-points may change the gradient by up to a quarter, or by 0.04 × 10²¹ V/m² where it is small."]}, "run_times": {"this_property": ["r²SCAN single point with electric field gradients (12 atoms, 972 k-points): 2.0 min on 4 vCPUs (Intel Xeon).", "r²SCAN single point with electric field gradients on a coarser k-mesh as a check (12 atoms, 560 k-points): 60 s on 4 vCPUs (Intel Xeon).", "r²SCAN single point (12 atoms, 560 k-points): 15 s on 16 vCPUs (AMD EPYC).", "Together these used 16 vCPU-minutes."]}}